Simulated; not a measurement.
{"formula": "BPSe4", "space_group": "I-4", "property": "electric field gradients and quadrupole couplings", "method": {"name": "r²SCAN", "program": "dft", "known_error": "In our tests on 74 crystals, 83 quadrupole couplings of various elements lay typically 10% from the measured ones, and within 25% four times in five, though small ones can be far off."}, "notes": ["The gradients are for atoms at rest. Vzz is the tensor's principal value of largest size. A coupling is the size of eQVzz/h, for the isotope's tabulated quadrupole moment Q (Stone, IAEA, INDC(NDS)-0833, 2021).", "The remaining notes are on the crystal's structure and ground state.", "The gap in r²SCAN is typically 20 to 30% too narrow, by our tests."], "caution": "Some of these results are doubtful; see the notes after them.", "values": {"sites": {"B": {"Vzz_1e21_V_per_m2": 0.156, "asymmetry": 0.0, "Vzz_axis": "along c", "isotope": "11B", "quadrupole_coupling_size_MHz": 0.153, "highest_NQR_line_MHz": 0.077}, "P": {"Vzz_1e21_V_per_m2": 0.25, "asymmetry": 0.0}, "Se": {"Vzz_1e21_V_per_m2": 44.7, "asymmetry": 0.92}}}, "structure": {"cell": {"a": 5.707, "c": 8.546}, "sites": [["B", "2a", 0, 0, 0], ["P", "2c", 0, 0.5, 0.25], ["Se", "8g", 0.2113, 0.234, 0.1181]], "relaxed_in": "r²SCAN", "starting_structure": "a calculated one from the Open Quantum Materials Database"}, "ground_state": {"method": "r²SCAN", "program": "dft", "energy_above_hull_meV_per_atom": 22, "magnetic_order": "none"}, "notes_on_the_results": {"notes": ["By Löwdin's projections, B's p orbital along the axis of Vzz holds 0.79 electrons, and the two across it 0.80 each on average. These counts move charge from anions to cations, so they compare only between sites with like neighbours, and to about 0.03 electron. In our tests an imbalance of under 0.2 electron followed the gradient poorly.", "Where the asymmetry is near 1, Vzz's sign and axis say little."]}, "run_times": {"this_property": ["r²SCAN single point with electric field gradients (6 atoms, 300 k-points): 8 s on 4 vCPUs (AMD EPYC).", "r²SCAN single point (6 atoms, 300 k-points): 12 s on 4 vCPUs (AMD EPYC).", "Together these used 80 vCPU-seconds."]}}